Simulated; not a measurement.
{"formula": "C10H21NO7", "space_group": "P2_1", "property": "relaxed structure and formation energy", "method": {"name": "r²SCAN+rVV10", "program": "dft", "known_error": "On molecular and organic crystals with hydrogen in our tests, none with a Hubbard U, it put 14 formation energies 0.1 eV per atom below their measured enthalpies, and made volumes 5% too small, on average. Its competing phases and elements may have used any of our builds. Put on one zero, their energies agreed within 0.13 meV per atom in nine of ten, but about one magnetic run in fifty ended in another state."}, "notes": ["The hull is built from a list of measured and predicted phases of these elements, in the same method. Most of those were relaxed by a learned potential and then loosely by DFT, which in a few left the potential's cell as it was.", "The formation energy leaves out zero-point energy, which matters with so much hydrogen, and in our tests those of compounds rich in N–H bonds lay 0.06 to 0.19 eV per atom below their measured enthalpies.", "The cohesive energy is relative to free atoms, and not to free molecules.", "An organic compound can lie far above the hull and still keep, since its bonds change only over high barriers.", "The groups are judged by their atoms' distances, and leave out bonds to metals.", "A label such as C1 counts that element's sites, in the structure's order.", "The formation energy is relative to graphite, H₂ molecules, O₂ molecules and N₂ molecules.", "Our list of phases has no other structure of this formula, so none was compared.", "In a crystal of molecules, the gap in r²SCAN+rVV10 was typically 35 to 45% narrower than by G₀W₀ in our tests."], "values": {"formation_energy_eV_per_atom": -0.492, "energy_above_hull_meV_per_atom": 155, "cohesive_energy_eV_per_atom": 4.36, "band_gap_eV": 5.22, "gap_is_direct": false, "least_direct_gap_eV": 5.39, "density_g_per_cm3": 1.45, "volume_Å3_per_atom": 7.87, "magnetic_order": "none", "covalent_groups_of_non_metals_per_formula_unit": {"C10H21NO7": 1}, "dimensions_of_bonding": 0, "is_polar": true, "nearest_neighbours_Å": {"H–O": 0.98, "H–N": 1.01, "C–H": 1.09, "C–O": 1.24}, "neighbours": {"C1 and C5": "3 H at 1.09 to 1.10 Å and 1 C at 1.52 Å", "C2": "1 H at 1.09 Å, 1 N at 1.46 Å and 2 C at 1.52 Å", "C3, C4, C7, C8 and C10": "1 H at 1.09 to 1.10 Å, 1 O at 1.41 to 1.43 Å and 2 C at 1.52 to 1.54 Å", "C6": "1 O at 1.24 Å, 1 N at 1.33 Å (O–C–N 125°) and 1 C at 1.52 Å", "C9": "2 H at 1.09 and 1.10 Å (108° apart), 1 O at 1.42 Å and 1 C at 1.52 Å (O–C–C 112°)", "H1, H2, H4, H5, H7, H8, H10, H12, H13, H16, H17, H18, H19 and H21": "1 C at 1.09 to 1.10 Å", "H3 and H20": "1 O at 0.98 Å, facing 1 O at 1.82 to 1.86 Å (O–H···O 143 to 146°)", "H6, H9, H11 and H14": "1 O at 0.98 to 0.99 Å, facing 1 O at 1.62 to 1.71 Å (O–H···O 173 to 178°)", "H15": "1 N at 1.01 Å, with 1 O to the side at 2.05 Å (N–H···O 110°)", "O1, O2, O3, O5, O6 and O7": "1 H at 0.98 to 0.99 Å and 1 C at 1.41 to 1.43 Å", "O4": "1 C at 1.24 Å", "N": "1 H at 1.01 Å and 2 C at 1.33 and 1.46 Å (C–N–C 125°)"}, "lowest_mixture_of_other_formulas": [{"formula": "H2O", "space_group": "R-3", "share_of_atoms": 0.462, "formation_energy_eV_per_atom": -1.067, "structure_is_from": "the Materials Project"}, {"formula": "C", "share_of_atoms": 0.231}, {"formula": "NH3·H2O", "space_group": "Pbca", "share_of_atoms": 0.179, "formation_energy_eV_per_atom": -0.675}, {"formula": "CH4", "space_group": "I-43m", "share_of_atoms": 0.128, "formation_energy_eV_per_atom": -0.258, "structure_is_from": "the Materials Project"}], "energy_above_that_mixture_meV_per_atom": 155}, "structure": {"cell": {"a": 4.666, "b": 21.974, "c": 5.985, "beta": 89.92}, "sites": [["C", "2a", -0.0184, 0, 0.3198], ["C", "2a", 0.0997, 0.0541, 0.1902], ["C", "2a", 0.2013, 0.2672, 0.6008], ["C", "2a", 0.1974, 0.361, 0.3616], ["C", "2a", 0.2532, 0.0341, -0.0225], ["C", "2a", 0.3165, 0.148, 0.3409], ["C", "2a", 0.3562, 0.211, 0.6892], ["C", "2a", 0.3867, 0.3136, 0.4779], ["C", "2a", 0.3688, 0.4088, 0.2361], ["C", "2a", 0.5225, 0.1737, 0.5131], ["H", "2a", 0.0364, 0.252, 0.4847], ["H", "2a", 0.074, 0.5855, 0.8514], ["H", "2a", 0.1003, 0.3157, 0.0836], ["H", "2a", 0.0673, 0.3839, 0.4887], ["H", "2a", 0.1251, 0.515, 0.5272], ["H", "2a", 0.1142, 0.8128, 0.2639], ["H", "2a", 0.0998, 0.014, 0.8609], ["H", "2a", 0.1708, 0.4744, 0.7819], ["H", "2a", 0.147, 0.177, 0.9507], ["H", "2a", 0.1556, 0.9687, 0.3635], ["H", "2a", 0.1466, 0.6423, 0.3235], ["H", "2a", 0.2194, 0.442, 0.1662], ["H", "2a", 0.3563, 0.0724, 0.8945], ["H", "2a", 0.2963, 0.866, 0.8859], ["H", "2a", 0.4212, 0.0652, 0.4449], ["H", "2a", 0.3312, 0.7036, 0.5795], ["H", "2a", 0.4125, -0.0006, 0.0171], ["H", "2a", 0.5123, 0.2249, 0.8168], ["H", "2a", 0.519, 0.2912, 0.3514], ["H", "2a", 0.4746, 0.3553, 0.7636], ["H", "2a", 0.4875, 0.9326, 0.6485], ["O", "2a", -0.0007, 0.8316, 0.7845], ["O", "2a", 0.0706, 0.2966, 0.7879], ["O", "2a", 0.1511, 0.1714, 0.7868], ["O", "2a", 0.179, 0.1834, 0.2192], ["O", "2a", 0.3262, 0.6257, 0.3853], ["O", "2a", 0.4218, 0.8435, 0.3722], ["O", "2a", 0.4758, 0.8833, 0.9451], ["N", "2a", 0.2942, 0.0878, 0.3357]], "relaxed_in": "r²SCAN+rVV10", "before_relaxation": {"source": "a measured one from the Crystallography Open Database", "space_group": "P2_1", "cell": {"a": 4.866, "b": 22.435, "c": 6.04, "beta": 90.66}, "sites": [["C", "2a", 0.0009, 0, 0.348], ["C", "2a", 0.1057, 0.0522, 0.2164], ["C", "2a", 0.1792, 0.2671, 0.5772], ["C", "2a", 0.1881, 0.3579, 0.3345], ["C", "2a", 0.2517, 0.0334, 0.0087], ["C", "2a", 0.308, 0.1468, 0.3491], ["C", "2a", 0.3268, 0.2134, 0.68], ["C", "2a", 0.3602, 0.3106, 0.4544], ["C", "2a", 0.3603, 0.4028, 0.2109], ["C", "2a", 0.4958, 0.1754, 0.5215], ["H", "2a", 0.0399, 0.255, 0.487], ["H", "2a", 0.0441, 0.577, 0.816], ["H", "2a", 0.0691, 0.3168, 0.0941], ["H", "2a", 0.0791, 0.3775, 0.455], ["H", "2a", 0.0829, 0.5143, 0.5189], ["H", "2a", 0.1034, 0.8083, 0.2877], ["H", "2a", 0.1229, 0.0147, 0.9091], ["H", "2a", 0.1325, 0.4785, 0.7388], ["H", "2a", 0.1356, 0.1813, 0.8932], ["H", "2a", 0.1513, 0.9741, 0.3856], ["H", "2a", 0.2106, 0.6439, 0.3326], ["H", "2a", 0.2416, 0.428, 0.1522], ["H", "2a", 0.3297, 0.0677, 0.9386], ["H", "2a", 0.335, 0.8676, 0.9242], ["H", "2a", 0.3619, 0.0724, 0.4554], ["H", "2a", 0.372, 0.7006, 0.5415], ["H", "2a", 0.3953, 0.0057, 0.0462], ["H", "2a", 0.4496, 0.2268, 0.7844], ["H", "2a", 0.4671, 0.2894, 0.3508], ["H", "2a", 0.4828, 0.3473, 0.7111], ["H", "2a", 0.4907, 0.9219, 0.6858], ["O", "2a", 0.0062, 0.8298, 0.8101], ["O", "2a", 0.0502, 0.2979, 0.7547], ["O", "2a", 0.1274, 0.1759, 0.7765], ["O", "2a", 0.1819, 0.178, 0.2157], ["O", "2a", 0.36, 0.6304, 0.3613], ["O", "2a", 0.4476, 0.8394, 0.3988], ["O", "2a", 0.4912, 0.8766, 0.9627], ["N", "2a", 0.2867, 0.0878, 0.3588]]}}, "measured": ["Measured at an unlisted temperature: a = 4.866 Å, b = 22.435 Å, c = 6.040 Å and β = 90.66° (Acta Crystallographica E, 2004; COD 2203817). The relaxed volume is 6.9% smaller. In the measured cell, the relaxed fractional coordinates put every atom but H within 0.26 Å of its measured place, and every H within 0.38 Å. A measured place of H is often rough, above all where it was found with X-rays, which hardly see H and put it too near the atom that it is bonded to."], "notes_on_the_results": {"notes": ["DFT reaches this structure both by itself and after a learned potential has taken the relaxation's first steps. No distortion of lower symmetry was looked for, except any that an order of spins or orbitals brings, so the crystal may be unstable against one.", "Its volume ends 7% smaller than in the measured structure from which it began. The calculation leaves out thermal and zero-point expansion.", "The strongest bonds, judged by their lengths, form separate C₁₀H₂₁O₇N groups, and the shortest contact between those is H–O at 1.62 Å. Between atoms other than H it is O–O at 2.60 Å.", "No moments survive from a start with parallel spins.", "The band gap is indirect, from the zone-boundary point k = (0, 0, 0.5) to a point near k = (0.14, 0, 0.01). The least direct gap lies at a point near k = (0.38, 0, 0). Here k is in the reciprocal axes of the conventional cell."]}, "run_times": {"relaxation_and_ground_state": ["The learned potential PET-MAD, first guess at the structure, which DFT may not use (78 atoms): 62 s on 4 vCPUs (AMD EPYC).", "r²SCAN+rVV10 single point, 2 runs (78 atoms, 18 k-points, spin-polarised): 15 to 40 s each on 16 vCPUs.", "r²SCAN+rVV10 relaxation, 4 runs (78 atoms): from 19 s (12 k-points, 10 steps) to 47 s (18 k-points, 13 steps) on 16 vCPUs, summing to 2.2 min.", "r²SCAN+rVV10 single point with band energies, 2 runs (78 atoms, 16 k-points): 49 s (bands at 30 k-points) and 75 s (bands at 57 k-points) on 16 vCPUs (Intel Xeon).", "Together these used 87 vCPU-minutes."]}}